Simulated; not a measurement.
{"fragment": "MoCp2", "formula": "MoC10H10", "abbreviations": {"Cp": "cyclopentadienyl, C5H5"}, "face": "hexagonal MoSi₂(10-11)", "about": "Part of a network of reactions for the thermal atomic layer deposition of MoSi2 on itself. The slab was cut from the crystal at rev-vdW-DF2's lattice (a = 4.612, c = 6.600 Å), and is 6.8 Å thick, with its lowest 45% of atoms held and Si outermost. In rev-vdW-DF2 it had the lowest surface energy, by only 0.7%, of 24 endings of 6 low-index faces that aren't polar, each in its smallest cell, at chemical potentials midway between those of the film's equilibria with its two neighbouring solids. In rev-vdW-DF2's tests of this slab with Cl, CO and an adatom, a finer k-mesh than the energies' moved an energy of adsorption by up to 0.02 eV (1.5%), a wider cell (where the site was the same) by 0.02 eV (1.3%), and more held layers by 0.03 eV (2.0%), where the percentages are of those energies' mean size. The solid MoSi2 of a cycle's reactions is the usual form, against which this one's static energy is +0.028 eV an atom in rev-vdW-DF2. The film is taken to be this form of the crystal, though it may grow in another, or be amorphous.", "method": "Plane-wave PAW DFT. rev-vdW-DF2 made the structures and vibrations, from starts that learned potentials proposed, and r²SCAN+rVV10, optB88-vdW and RPBE are single points on those structures. optB88-vdW is close kin to rev-vdW-DF2, so their agreement shows little, and RPBE has no dispersion, so it binds large fragments too weakly. A star marks what is adsorbed. Each fragment is alone in its cell on a clean face, where a film that grows is crowded and rough. Energies are electronic, with no zero-point energy unless they say so. The slab is Mo30Si70, with its lowest 45 atoms held, in a cell of 1.78 nm² by 25 Å, with a dipole correction. Its k-mesh is 2×2 shifted for structures and 2×2 shifted for energies, which are extrapolated from a Gaussian smearing of 0.2 eV. Each energy had a search for lower electronic states. rev-vdW-DF2's also tested for a magnet, and the other methods have spin only where it found one. Free molecules and solids were relaxed in rev-vdW-DF2 too, in cells and meshes of their own, and each method has one cutoff for them and the slab. Atoms count as bonded within 1.22 times the sum of their covalent radii plus 0.1 Å, and hollows of different stacking aren't told apart. Wavenumbers are with the slab held still, so by the reduced mass the stretch of a bond to one of its atoms is too low, by up to about half where that atom is much the lighter.", "search": "The learned potential PET-MAD relaxed 112 starts, which were made by docking it at random sites. It then tried 96 changes to the lowest. Another learned potential relaxed 144 more starts. DFT relaxed 2 of the proposed structures.", "known_errors": ["Against 9 binding energies of H, O and small molecules on Ru, Rh and Ir, derived from measurements, the mean absolute error was 0.33 eV (29% of the mean size) in rev-vdW-DF2, 0.49 (43%) in r²SCAN+rVV10, 0.33 (29%) in optB88-vdW and 0.29 (25%) in RPBE. In rev-vdW-DF2, all of them were too strong. RPBE's error is mostly that of NH₃ and two alkanes, which it binds too weakly or not at all. In rev-vdW-DF2, 7 differences between them of over 0.2 eV (0.61 on average) were 25% off, and 100% had the right sign. So rev-vdW-DF2 missed our pass mark (0.2 eV and 25%, with differences under 50% off and 85% right in sign). Trends between faces are barely tested. No measured case had a halogen, a precursor or a large ligand, or was on Mo or a compound.", "In all 26 whole reactions that were checked against tabulated enthalpies (of metal halides, carbonyls and RuO₄), all four methods put the way from the gaseous precursor to the film too far uphill, by a mean 1.6 to 1.9 eV a molecule (47% to 57% of the mean size). Their spread doesn't show this error, and how it's shared among the steps is unknown.", "A random 75 early fragments were searched again, about three times as hard and from another seed. In rev-vdW-DF2 that found a state over 0.1 eV lower (3% of a mean formation energy) in 6 of them, by at most 0.8 eV. The larger ones among them had had about 50 to 65 starts on PET-MAD, where later ones have 112."], "first_starts_that_became_something_else_on_PET-MAD": {"Mo(cyclo[CCHCHCHCH])(Cp)* + H*": 1, "MoH(cyclo[CCHCHCHCH])(Cp)*": 1, "MoH(Cp)* + cyclo[CCHCHCHCH]*": 1}, "formation_energy_eV": {"reaction": "Mo(solid) + 10 CH4(g) → MoCp2* + 15 H2(g)", "rev-vdW-DF2": 9.54, "r²SCAN+rVV10": 10.69, "optB88-vdW": 9.63, "RPBE": 12.77, "range": "3.23 eV, 30% of their mean size (1.15 eV without RPBE)", "signs": "agree"}, "in_rev-vdW-DF2": {"bonded": "Mo to 1 Mo and 4 Si; C to 1 Si; C to 1 Mo; C to 1 Mo and 1 Si", "bonds_to_the_slab_Å": {"Mo1–Si(s)": [2.56, 2.57, 2.6, 2.65], "Mo1–Mo(s)": [3.27], "C16–Si(s)": [1.92], "C18–Mo(s)": [2.22], "C20–Si(s)": [2.21], "C20–Mo(s)": [2.45]}, "own_bonds_Å": {"Mo1–C2": 2.35, "Mo1–C4": 2.38, "C2–C4": 1.42, "Mo1–C6": 2.36, "C4–C6": 1.42, "Mo1–C8": 2.35, "C6–C8": 1.43, "Mo1–C10": 2.35, "C2–C10": 1.44, "C8–C10": 1.42, "Mo1–C12": 2.44, "Mo1–C14": 2.43, "C12–C14": 1.42, "C14–C16": 1.51, "C16–C18": 1.51, "C12–C20": 1.51, "C18–C20": 1.5}, "bader_charge_e": -0.86, "bader_charges_e": {"Mo1": 0.74, "C2": -0.14, "C4": -0.12, "C6": -0.12, "C8": -0.12, "C10": -0.14, "C12": -0.15, "C14": -0.14, "C16": -0.57, "C18": -0.22, "C20": -0.39}, "work_function_eV": {"clean": 5.08, "with_it": 4.16}, "d_band_centre_of_the_bonded_atoms_when_clean_eV": -0.18, "largest_move_of_a_slab_atom_Å": 0.86, "poses_and_their_eV_above_it_on_the_structures_mesh": [["Mo to 1 Mo and 4 Si; C to 1 Si; C to 1 Mo; C to 1 Mo and 1 Si", 0.0], ["Mo to 1 Mo and 4 Si; C to 1 Si (×2)", 0.71]], "structure_Å": "Mo1 0.00 0.00 1.18; C2 -1.83 -1.16 2.11; H3 -2.69 -1.43 1.51; C4 -1.68 0.04 2.86; H5 -2.41 0.84 2.95; C6 -0.41 -0.02 3.50; H7 0.00 0.75 4.16; C8 0.23 -1.25 3.16; H9 1.20 -1.59 3.51; C10 -0.66 -1.96 2.31; H11 -0.51 -2.98 1.94; C12 0.83 2.16 1.96; H13 0.06 2.38 2.70; C14 1.87 1.22 2.16; H15 1.98 0.64 3.07; C16 3.14 1.73 1.53; H17 3.89 1.87 2.33; C18 2.79 3.05 0.88; H19 3.51 3.85 1.07; C20 1.35 3.35 1.18; H21 1.22 4.30 1.71; Mo(s) -1.48 -0.09 -1.73; Si(s) 0.77 1.07 -1.02; Si(s) 0.05 -2.00 -0.56; Si(s) -1.55 1.72 0.08; Si(s) 2.19 -0.89 0.09; Si(s) 3.97 0.60 0.21; Mo(s) 2.00 3.29 -1.19; Si(s) -0.41 3.93 -0.03"}, "notes_on_the_results": {"doubts": ["It moves an atom of the slab by 0.86 Å, so it doesn't simply lie on the face as that was cut."]}, "run_times": ["a search for a fragment's poses with the learned potential PET-MAD (121 atoms): 1,671 s on 16 vCPUs (AMD EPYC).", "relaxations with a learned potential, and not DFT (121 atoms): 43 s on one shared H100.", "rev-vdW-DF2 relaxation of a slab, 3 runs (100 to 121 atoms): 159 to 521 s each on 16 vCPUs (AMD EPYC, Intel Xeon).", "rev-vdW-DF2 single point on a slab, with a search for lower electronic states, 3 runs (100 to 121 atoms): 22 to 221 s each on 16 vCPUs (AMD EPYC, Intel Xeon).", "r²SCAN+rVV10 single point on a slab, with a search for lower electronic states, 2 runs (100 to 121 atoms): 117 to 118 s each on 16 vCPUs (AMD EPYC).", "optB88-vdW single point on a slab, with a search for lower electronic states, 2 runs (100 to 121 atoms): 34 to 57 s each on 16 vCPUs (AMD EPYC).", "RPBE single point on a slab, with a search for lower electronic states, 2 runs (100 to 121 atoms): 27 to 92 s each on 16 vCPUs (AMD EPYC, Intel Xeon).", "rev-vdW-DF2 force constants of an adsorbate by finite differences in the DFT code, 4 runs (121 atoms): 609 to 1,774 s each on 16 vCPUs (AMD EPYC, Intel Xeon)."]}